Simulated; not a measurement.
{"formula": "NiZr6Cl15", "space_group": "Im-3m", "property": "plasma frequency and Fermi velocity", "method": {"name": "r²SCAN", "program": "The DFT code and BoltzTraP2 26.3.1", "known_error": "In our tests on 28 metals, its plasma frequencies missed the measured ones by 13% in the median and were mostly too high, most of all in the magnets Fe and FeSn, at 1.7 and 2.6 times the measured."}, "notes": ["BoltzTraP2 interpolated the bands from 56 irreducible k-points. The sums over the Fermi surface are at 300 K, without spin–orbit coupling. The plasma frequency is Drude's, unscreened. All electrons are taken to have one mean free path λ, which isn't calculated. Correlations that make electrons heavier are left out.", "These are the figures of the magnetic order that is given, and can change much with that order.", "The remaining notes are on the crystal's structure and ground state.", "Without a U, r²SCAN can turn an insulating oxide or halide with moments into a metal.", "r²SCAN can give a metal moments that are too large, or that the real one lacks, and can choose the wrong order."], "caution": "The crystal's structure or ground state is in some doubt; see the notes after the results.", "values": {"plasma_frequency_eV": 1.0, "rms_fermi_velocity_1e5_m_per_s": 1.46, "resistivity_times_mean_free_path_1e-16_ohm_m2": 75.1, "spin_polarisation_of_current_percent": 98}, "structure": {"cell": {"a": 10.272}, "sites": [["Ni", "2a", 0, 0, 0], ["Zr", "12e", 0.2416, 0, 0], ["Cl", "6b", 0, 0.5, 0.5], ["Cl", "24h", 0, 0.2476, 0.2476]], "relaxed_in": "r²SCAN", "starting_structure": "a calculated one from the Materials Project"}, "ground_state": {"method": "r²SCAN", "program": "dft", "energy_above_hull_meV_per_atom": 0, "magnetic_order": "ferromagnetic", "kind_of_order_is_decided_in_this_method": false}, "notes_on_the_results": {"notes": ["The mean plasma frequency is 0.99 eV for the majority spin and 0.09 eV for the minority spin, which add in squares. In these sums the two spins have 0.43 and 0.01 states per eV and atom, with root-mean-square velocities of 1.47 and 1.00 × 10⁵ m/s. With one relaxation time, the current's spin polarisation is 98%, in favour of the majority spin.", "The remaining notes are on the crystal's structure and ground state.", "The magnetic order is undecided, since the lowest states are too close to rank with confidence.", "The ground state's Fermi level lies about 0.2 eV above a gap of about 0.9 eV, with 1 electron between them for every 22 atoms."]}, "run_times": {"this_property": ["r²SCAN single point with band energies, 5 runs (22 atoms, 6×6×6 k-mesh, spin-polarised): from 18 s (bands at 16 k-points) to 86 s (bands at 320 k-points) on 16 vCPUs (AMD EPYC), summing to 4.1 min.", "BoltzTraP2, band interpolation and Boltzmann transport, 3 runs (22 atoms, 6 bands): from 3 s (16 irreducible k-points) to 3 s (56 irreducible k-points) on 4 vCPUs (AMD EPYC), summing to 9 s.", "Together these used 66 vCPU-minutes."]}}